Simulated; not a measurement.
{"material": "amorphous Er₀.₆Al₀.₄O₁.₅ on 4H-SiC", "family": "amorphous insulators on GaN and silicon carbide", "design": {"channel": "4H-SiC", "host": "Er", "guest": "Al", "share": 0.4, "nitrogen": 0}, "what": "one periodic stack of amorphous Er₀.₆Al₀.₄O₁.₅ and 4H-SiC(0001), with two interfaces", "formula": "Al16Er24C120H24O72Si120", "method": "Quenched from the melt with the learned potential PET-MAD, and partly relaxed in r²SCAN (our DFT code) with the channel's inner planes held. The barriers use this stack's line-up, HSE06 edges for the channel, and dielectric-dependent PBE0 edges for the vibrating glass. The channel is two mirrored halves, whose backs are capped with hydrogen and face each other across a gap.", "check_against_measurements": {"summary": "Barriers for holes were compared with 18 photoemission values from three groups, mostly of simple oxides on GaN. A change of insulator within one group's values was 0.63 eV off, against 1.03 eV for predicting no change, but among the metal oxides alone it was hardly better than predicting no change. Barriers for electrons failed the same check (1.6 eV off, no better than no change), and oxynitrides, the interface's own dipole and the other properties are unchecked.", "properties": {"barrier for holes": {"bar": "missed, with an error in a change of 0.63 eV, where 0.5 was allowed and predicting no change gives 1.03", "least_change_taken_as_resolved": "0.65 eV"}}, "failed": {"barrier for electrons": "an error in a change of 1.63 eV, against a bar of 0.50 and 1.60 for predicting no change"}}, "known_limit": "Against 12 measured cases on GaN and SiC, ten of this method's conduction edges were within about 0.8 eV, as often high as low. MgO's was about 3 eV too low, and that of an oxide of Al and Ti 1.5 eV too high. So a change in the barrier for electrons between insulators was no better than predicting none. Where our DFT code holds a lanthanide's 4f shell in the core, it uses pslibrary's PAW files with an added f projector. That projector was set by agreement with VASP, so a repeat in VASP isn't wholly independent.", "caveats": ["The learned potential treated Er as Y. DFT has Er with its 4f shell in the core, so the edges leave out any 4f levels.", "By our own rule, a cell is partly crystallised if its cations' strongest Bragg peak is over half a perfect crystal's. Glassy ones have 0.15 to 0.4 of it, and some lie between.", "The hybrid's gaps of these glasses can miss those of real films by about 2 eV either way. Silica's is 9.9 eV against a measured 8.9 (Afanas'ev and Stesmans, 2000), and MgO's barriers on GaN are 2.3 eV for holes and 0.1 for electrons, against a measured 1.2 and 2.8 (Supardan and colleagues, 2019)."], "quench_ps": 13.8, "partly_crystallised": false, "strongest_bragg_peak_of_the_cations": 0.258, "barriers_ev": {"electrons": 0.45, "holes": 2.755}, "r2scan_gap_at_one_k_point_ev": 2.761, "largest_force_left_ev_angstrom": 0.143, "structure_from_learned_potential": {"lattice_angstrom": [[9.228, 5.328, 0.0], [-9.228, 5.328, 0.0], [0.0, 0.0, 45.346]], "sites_fractional": [["Si", 0.9979, 0.5005, 0.6045], ["Si", 0.1627, 0.8384, 0.6039], ["Si", 0.9964, 0.9987, 0.6044], ["Si", 0.1643, 0.3297, 0.6062], ["Si", 0.3281, 0.6682, 0.6055], ["Si", 0.3344, 0.1714, 0.604], ["Si", 0.5007, 0.5054, 0.604], ["Si", 0.6679, 0.8479, 0.6054], ["Si", 0.4967, 0.004, 0.6045], ["Si", 0.6698, 0.3392, 0.6037], ["Si", 0.8346, 0.6719, 0.605], ["Si", 0.8358, 0.1726, 0.6043], ["C", 0.1644, 0.6691, 0.5911], ["C", 0.3331, 0.0047, 0.5904], ["C", 0.1661, 0.167, 0.5909], ["C", 0.3307, 0.5011, 0.5919], ["C", 0.4962, 0.8356, 0.5912], ["C", 0.5014, 0.3382, 0.5904], ["C", 0.6667, 0.6753, 0.5921], ["C", 0.8337, 0.0051, 0.5902], ["C", 0.6659, 0.1699, 0.5907], ["C", 0.8338, 0.504, 0.5903], ["C", 0.997, 0.8349, 0.5896], ["C", 0.0027, 0.3365, 0.5908], ["Si", 0.1663, 0.6669, 0.5492], ["Si", 0.3334, 0.0009, 0.5488], ["Si", 0.1664, 0.1667, 0.5491], ["Si", 0.3324, 0.5, 0.5494], ["Si", 0.4992, 0.8334, 0.5492], ["Si", 0.5002, 0.334, 0.5487], ["Si", 0.6669, 0.6688, 0.5495], ["Si", 0.8332, 0.0005, 0.5488], ["Si", 0.6664, 0.1671, 0.5489], ["Si", 0.8336, 0.5007, 0.5488], ["Si", 0.9992, 0.8333, 0.5486], ["Si", 0.0008, 0.3337, 0.5491], ["C", 0.1667, 0.5, 0.535], ["C", 0.3333, 0.8333, 0.535], ["C", 0.1667, 1.0, 0.535], ["C", 0.3333, 0.3333, 0.535], ["C", 0.5, 0.6667, 0.535], ["C", 0.5, 0.1667, 0.535], ["C", 0.6667, 0.5, 0.535], ["C", 0.8333, 0.8333, 0.535], ["C", 0.6667, 1.0, 0.535], ["C", 0.8333, 0.3333, 0.535], ["C", 0.0, 0.6667, 0.535], ["C", 0.0, 0.1667, 0.535], ["Si", 0.1667, 0.5, 0.4933], ["Si", 0.3333, 0.8333, 0.4933], ["Si", 0.1667, 1.0, 0.4933], ["Si", 0.3333, 0.3333, 0.4933], ["Si", 0.5, 0.6667, 0.4933], ["Si", 0.5, 0.1667, 0.4933], ["Si", 0.6667, 0.5, 0.4933], ["Si", 0.8333, 0.8333, 0.4933], ["Si", 0.6667, 1.0, 0.4933], ["Si", 0.8333, 0.3333, 0.4933], ["Si", 0.0, 0.6667, 0.4933], ["Si", 0.0, 0.1667, 0.4933], ["C", 0.1667, 0.6667, 0.4794], ["C", 0.3333, 0.0, 0.4794], ["C", 0.1667, 0.1667, 0.4794], ["C", 0.3333, 0.5, 0.4794], ["C", 0.5, 0.8333, 0.4794], ["C", 0.5, 0.3333, 0.4794], ["C", 0.6667, 0.6667, 0.4794], ["C", 0.8333, 0.0, 0.4794], ["C", 0.6667, 0.1667, 0.4794], ["C", 0.8333, 0.5, 0.4794], ["C", 0.0, 0.8333, 0.4794], ["C", 0.0, 0.3333, 0.4794], ["Si", 0.1667, 0.6667, 0.4377], ["Si", 0.3333, 0.0, 0.4377], ["Si", 0.1667, 0.1667, 0.4377], ["Si", 0.3333, 0.5, 0.4377], ["Si", 0.5, 0.8333, 0.4377], ["Si", 0.5, 0.3333, 0.4377], ["Si", 0.6667, 0.6667, 0.4377], ["Si", 0.8333, 0.0, 0.4377], ["Si", 0.6667, 0.1667, 0.4377], ["Si", 0.8333, 0.5, 0.4377], ["Si", 0.0, 0.8333, 0.4377], ["Si", 0.0, 0.3333, 0.4377], ["C", 1.0, 0.5, 0.424], ["C", 0.1667, 0.8333, 0.424], ["C", 0.0, 0.0, 0.424], ["C", 0.1667, 0.3333, 0.424], ["C", 0.3333, 0.6667, 0.424], ["C", 0.3333, 0.1667, 0.424], ["C", 0.5, 0.5, 0.424], ["C", 0.6667, 0.8333, 0.424], ["C", 0.5, 1.0, 0.424], ["C", 0.6667, 0.3333, 0.424], ["C", 0.8333, 0.6667, 0.424], ["C", 0.8333, 0.1667, 0.424], ["Si", 1.0, 0.5, 0.3822], ["Si", 0.1667, 0.8333, 0.3822], ["Si", 0.0, 0.0, 0.3822], ["Si", 0.1667, 0.3333, 0.3822], ["Si", 0.3333, 0.6667, 0.3822], ["Si", 0.3333, 0.1667, 0.3822], ["Si", 0.5, 0.5, 0.3822], ["Si", 0.6667, 0.8333, 0.3822], ["Si", 0.5, 1.0, 0.3822], ["Si", 0.6667, 0.3333, 0.3822], ["Si", 0.8333, 0.6667, 0.3822], ["Si", 0.8333, 0.1667, 0.3822], ["C", 0.1667, 0.6667, 0.3683], ["C", 0.3333, 0.0, 0.3683], ["C", 0.1667, 0.1667, 0.3683], ["C", 0.3333, 0.5, 0.3683], ["C", 0.5, 0.8333, 0.3683], ["C", 0.5, 0.3333, 0.3683], ["C", 0.6667, 0.6667, 0.3683], ["C", 0.8333, 0.0, 0.3683], ["C", 0.6667, 0.1667, 0.3683], ["C", 0.8333, 0.5, 0.3683], ["C", 0.0, 0.8333, 0.3683], ["C", 0.0, 0.3333, 0.3683], ["H", 0.1667, 0.6667, 0.3447], ["H", 0.3333, 0.0, 0.3447], ["H", 0.1667, 0.1667, 0.3447], ["H", 0.3333, 0.5, 0.3447], ["H", 0.5, 0.8333, 0.3447], ["H", 0.5, 0.3333, 0.3447], ["H", 0.6667, 0.6667, 0.3447], ["H", 0.8333, 0.0, 0.3447], ["H", 0.6667, 0.1667, 0.3447], ["H", 0.8333, 0.5, 0.3447], ["H", 0.0, 0.8333, 0.3447], ["H", 0.0, 0.3333, 0.3447], ["Si", 0.002, 0.4993, 0.0002], ["Si", 0.1711, 0.835, 0.9999], ["Si", 0.0004, 0.9936, 0.0016], ["Si", 0.1713, 0.3346, 0.9984], ["Si", 0.3436, 0.6695, 0.9991], ["Si", 0.3355, 0.1704, 0.9988], ["Si", 0.5045, 0.502, 0.0021], ["Si", 0.6721, 0.8371, 0.0002], ["Si", 0.5039, 0.0032, 0.0002], ["Si", 0.6712, 0.3384, 0.9997], ["Si", 0.837, 0.6657, 0.0012], ["Si", 0.8358, 0.1685, 0.9999], ["C", 0.1731, 0.6675, 0.0122], ["C", 0.335, 0.0028, 0.0134], ["C", 0.1677, 0.1664, 0.0132], ["C", 0.3359, 0.5011, 0.0138], ["C", 0.5043, 0.8357, 0.014], ["C", 0.5021, 0.3337, 0.0137], ["C", 0.6717, 0.6693, 0.0144], ["C", 0.8368, 0.002, 0.014], ["C", 0.6702, 0.1704, 0.0137], ["C", 0.8374, 0.5009, 0.0148], ["C", 0.0037, 0.8304, 0.015], ["C", 0.0044, 0.3345, 0.0132], ["Si", 0.1681, 0.6669, 0.055], ["Si", 0.3333, 0.0007, 0.0552], ["Si", 0.167, 0.1669, 0.0552], ["Si", 0.3332, 0.5002, 0.0555], ["Si", 0.5005, 0.8335, 0.0555], ["Si", 0.5002, 0.3329, 0.0555], ["Si", 0.6677, 0.6673, 0.0559], ["Si", 0.8336, 0.0005, 0.0556], ["Si", 0.6673, 0.1674, 0.0553], ["Si", 0.8339, 0.4999, 0.0559], ["Si", 0.0007, 0.8327, 0.0561], ["Si", 0.0008, 0.3334, 0.0552], ["C", 0.1667, 0.5, 0.0693], ["C", 0.3333, 0.8333, 0.0693], ["C", 0.1667, 1.0, 0.0693], ["C", 0.3333, 0.3333, 0.0693], ["C", 0.5, 0.6667, 0.0693], ["C", 0.5, 0.1667, 0.0693], ["C", 0.6667, 0.5, 0.0693], ["C", 0.8333, 0.8333, 0.0693], ["C", 0.6667, 1.0, 0.0693], ["C", 0.8333, 0.3333, 0.0693], ["C", 0.0, 0.6667, 0.0693], ["C", 0.0, 0.1667, 0.0693], ["Si", 0.1667, 0.5, 0.1111], ["Si", 0.3333, 0.8333, 0.1111], ["Si", 0.1667, 1.0, 0.1111], ["Si", 0.3333, 0.3333, 0.1111], ["Si", 0.5, 0.6667, 0.1111], ["Si", 0.5, 0.1667, 0.1111], ["Si", 0.6667, 0.5, 0.1111], ["Si", 0.8333, 0.8333, 0.1111], ["Si", 0.6667, 1.0, 0.1111], ["Si", 0.8333, 0.3333, 0.1111], ["Si", 0.0, 0.6667, 0.1111], ["Si", 0.0, 0.1667, 0.1111], ["C", 0.1667, 0.6667, 0.125], ["C", 0.3333, 0.0, 0.125], ["C", 0.1667, 0.1667, 0.125], ["C", 0.3333, 0.5, 0.125], ["C", 0.5, 0.8333, 0.125], ["C", 0.5, 0.3333, 0.125], ["C", 0.6667, 0.6667, 0.125], ["C", 0.8333, 0.0, 0.125], ["C", 0.6667, 0.1667, 0.125], ["C", 0.8333, 0.5, 0.125], ["C", 0.0, 0.8333, 0.125], ["C", 0.0, 0.3333, 0.125], ["Si", 0.1667, 0.6667, 0.1666], ["Si", 0.3333, 0.0, 0.1666], ["Si", 0.1667, 0.1667, 0.1666], ["Si", 0.3333, 0.5, 0.1666], ["Si", 0.5, 0.8333, 0.1666], ["Si", 0.5, 0.3333, 0.1666], ["Si", 0.6667, 0.6667, 0.1666], ["Si", 0.8333, 0.0, 0.1666], ["Si", 0.6667, 0.1667, 0.1666], ["Si", 0.8333, 0.5, 0.1666], ["Si", 0.0, 0.8333, 0.1666], ["Si", 0.0, 0.3333, 0.1666], ["C", 1.0, 0.5, 0.1803], ["C", 0.1667, 0.8333, 0.1803], ["C", 0.0, 0.0, 0.1803], ["C", 0.1667, 0.3333, 0.1803], ["C", 0.3333, 0.6667, 0.1803], ["C", 0.3333, 0.1667, 0.1803], ["C", 0.5, 0.5, 0.1803], ["C", 0.6667, 0.8333, 0.1803], ["C", 0.5, 1.0, 0.1803], ["C", 0.6667, 0.3333, 0.1803], ["C", 0.8333, 0.6667, 0.1803], ["C", 0.8333, 0.1667, 0.1803], ["Si", 1.0, 0.5, 0.2221], ["Si", 0.1667, 0.8333, 0.2221], ["Si", 0.0, 0.0, 0.2221], ["Si", 0.1667, 0.3333, 0.2221], ["Si", 0.3333, 0.6667, 0.2221], ["Si", 0.3333, 0.1667, 0.2221], ["Si", 0.5, 0.5, 0.2221], ["Si", 0.6667, 0.8333, 0.2221], ["Si", 0.5, 1.0, 0.2221], ["Si", 0.6667, 0.3333, 0.2221], ["Si", 0.8333, 0.6667, 0.2221], ["Si", 0.8333, 0.1667, 0.2221], ["C", 0.1667, 0.6667, 0.236], ["C", 0.3333, 0.0, 0.236], ["C", 0.1667, 0.1667, 0.236], ["C", 0.3333, 0.5, 0.236], ["C", 0.5, 0.8333, 0.236], ["C", 0.5, 0.3333, 0.236], ["C", 0.6667, 0.6667, 0.236], ["C", 0.8333, 0.0, 0.236], ["C", 0.6667, 0.1667, 0.236], ["C", 0.8333, 0.5, 0.236], ["C", 0.0, 0.8333, 0.236], ["C", 0.0, 0.3333, 0.236], ["H", 0.1667, 0.6667, 0.2596], ["H", 0.3333, 0.0, 0.2596], ["H", 0.1667, 0.1667, 0.2596], ["H", 0.3333, 0.5, 0.2596], ["H", 0.5, 0.8333, 0.2596], ["H", 0.5, 0.3333, 0.2596], ["H", 0.6667, 0.6667, 0.2596], ["H", 0.8333, 0.0, 0.2596], ["H", 0.6667, 0.1667, 0.2596], ["H", 0.8333, 0.5, 0.2596], ["H", 0.0, 0.8333, 0.2596], ["H", 0.0, 0.3333, 0.2596], ["Al", 0.2974, 0.1931, 0.7801], ["O", 0.8366, 0.6684, 0.6408], ["O", 0.8863, 0.5874, 0.7298], ["O", 0.1647, 0.855, 0.6389], ["O", 0.5908, 0.1018, 0.7491], ["Al", 0.832, 0.6134, 0.7647], ["Er", 0.0885, 0.8097, 0.8783], ["O", 0.1659, 0.8336, 0.963], ["O", 0.7946, 0.3523, 0.9154], ["O", 0.2083, 0.3991, 0.8447], ["O", 0.8886, 0.1504, 0.9092], ["O", 0.6051, 0.0634, 0.9108], ["Er", 0.2356, 0.2169, 0.8562], ["O", 0.5616, 0.9563, 0.7974], ["O", 0.1214, 0.1496, 0.7892], ["Er", 0.1759, 0.6348, 0.9306], ["Er", 0.3931, 0.0221, 0.819], ["O", 0.3903, 0.7049, 0.8367], ["O", 0.1861, 0.9843, 0.8432], ["O", 0.7236, 0.9284, 0.7419], ["O", 0.2174, 0.2624, 0.9015], ["O", 0.012, 0.4079, 0.7159], ["Er", 0.4823, 0.8357, 0.8914], ["Er", 0.0338, 0.284, 0.808], ["O", 0.607, 0.222, 0.8076], ["Er", 0.1407, 0.1104, 0.6711], ["O", 0.6807, 0.1247, 0.6929], ["O", 0.6661, 0.3518, 0.6406], ["O", 0.1028, 0.6173, 0.8614], ["O", 0.3208, 0.6635, 0.6424], ["O", 0.5555, 0.5306, 0.8151], ["Al", 0.2874, 0.659, 0.8009], ["Er", 0.5, 0.861, 0.7443], ["Er", 0.518, 0.6914, 0.6695], ["O", 0.9768, 0.0683, 0.7063], ["Al", 0.6729, 0.1388, 0.7842], ["O", 0.5033, 0.4983, 0.6409], ["Er", 0.6727, 0.6479, 0.8557], ["O", 0.299, 0.6026, 0.8965], ["O", 0.828, 0.1733, 0.6399], ["Al", 0.8432, 0.4962, 0.9429], ["O", 0.9957, 0.0982, 0.8427], ["Al", 0.1732, 0.8363, 0.7693], ["O", 0.391, 0.2456, 0.8155], ["O", 0.4564, 0.2298, 0.8993], ["Al", 0.0026, 0.816, 0.9442], ["O", 0.8498, 0.6631, 0.9645], ["O", 0.7755, 0.4938, 0.7936], ["Al", 0.6704, 0.0514, 0.6581], ["Al", 0.0536, 0.5882, 0.724], ["Al", 0.5757, 0.8674, 0.8293], ["O", 0.5023, 0.0071, 0.9651], ["Al", 0.2357, 0.5615, 0.8601], ["O", 0.0936, 0.6515, 0.6875], ["Er", 0.4662, 0.1631, 0.7215], ["O", 0.1094, 0.5136, 0.8025], ["O", 0.4304, 0.6657, 0.7771], ["O", 0.9939, 0.5001, 0.9637], ["O", 0.3496, 0.1925, 0.641], ["O", 0.8389, 0.1683, 0.9641], ["Al", 0.5909, 0.6653, 0.7893], ["O", 0.3642, 0.6701, 0.9617], ["Er", 0.9208, 0.51, 0.831], ["Er", 0.383, 0.042, 0.9322], ["Er", 0.8552, 0.5359, 0.6706], ["O", 0.6636, 0.8797, 0.6418], ["Er", 0.1488, 0.4719, 0.673], ["O", 0.2747, 0.0276, 0.6972], ["Er", 0.8468, 0.1681, 0.7256], ["O", 0.5083, 0.5149, 0.966], ["O", 0.9734, 0.6562, 0.92], ["O", 0.4134, 0.3025, 0.7518], ["Er", 0.2936, 0.8562, 0.6735], ["O", 0.5435, 0.3569, 0.693], ["O", 0.6629, 0.8529, 0.8645], ["O", 0.2892, 0.0261, 0.7708], ["O", 0.1592, 0.3151, 0.6427], ["O", 0.0674, 0.9423, 0.9141], ["O", 0.5528, 0.6243, 0.9117], ["O", 0.6772, 0.679, 0.698], ["Er", 0.8228, 0.0912, 0.8662], ["O", 0.9911, 0.992, 0.6398], ["Er", 0.6424, 0.2494, 0.8769], ["O", 0.9882, 0.4883, 0.6406], ["Al", 0.5082, 0.3446, 0.6549], ["O", 0.4999, 0.0072, 0.6413], ["O", 0.7046, 0.8137, 0.8126], ["Er", 0.4076, 0.3718, 0.9267], ["O", 0.4554, 0.8206, 0.698], ["O", 0.2875, 0.8467, 0.9055], ["O", 0.6784, 0.4354, 0.8508], ["O", 0.338, 0.1823, 0.9623], ["O", 0.2514, 0.8033, 0.8005], ["Al", 0.7669, 0.1828, 0.9305], ["Er", 0.5036, 0.4961, 0.7236], ["O", 0.9867, 0.7921, 0.7737], ["Er", 0.9808, 0.9241, 0.8147], ["O", 0.9002, 0.7334, 0.8464], ["Al", 0.5359, 0.673, 0.9476], ["O", 0.6845, 0.6465, 0.7588], ["O", 0.8593, 0.2883, 0.8448], ["O", 0.8552, 0.2098, 0.7766], ["O", 0.1799, 0.3331, 0.9624], ["O", 0.198, 0.7275, 0.7443], ["O", 0.6857, 0.3636, 0.9641], ["Al", 0.595, 0.3833, 0.8132], ["O", 0.9913, 0.9616, 0.9661], ["Er", 0.0518, 0.1383, 0.9334], ["Er", 0.844, 0.8465, 0.7232], ["O", 0.6677, 0.8284, 0.9643], ["O", 0.5428, 0.002, 0.8534], ["O", 0.3468, 0.5042, 0.6965]]}, "structure_after_r2scan": {"lattice_angstrom": [[9.228, 5.328, 0.0], [-9.228, 5.328, 0.0], [0.0, 0.0, 45.346]], "sites_fractional": [["Si", 0.9967, 0.4974, 0.6039], ["Si", 0.1616, 0.8343, 0.6038], ["Si", 0.9954, 0.9962, 0.6043], ["Si", 0.1618, 0.3268, 0.6062], ["Si", 0.3261, 0.6645, 0.6053], ["Si", 0.3317, 0.1674, 0.6042], ["Si", 0.4985, 0.5006, 0.6045], ["Si", 0.6659, 0.8408, 0.6048], ["Si", 0.4962, 0.0001, 0.6051], ["Si", 0.6667, 0.3358, 0.6045], ["Si", 0.8334, 0.6694, 0.6049], ["Si", 0.8329, 0.1688, 0.6042], ["C", 0.163, 0.6661, 0.5907], ["C", 0.3322, 0.0015, 0.5909], ["C", 0.1646, 0.1647, 0.5909], ["C", 0.3296, 0.498, 0.5921], ["C", 0.495, 0.8323, 0.5913], ["C", 0.4993, 0.3346, 0.5907], ["C", 0.6647, 0.6702, 0.592], ["C", 0.8318, 0.0017, 0.5902], ["C", 0.6638, 0.1676, 0.5911], ["C", 0.8315, 0.5006, 0.5906], ["C", 0.9963, 0.8325, 0.5896], ["C", 0.0002, 0.3329, 0.5907], ["Si", 0.166, 0.6664, 0.549], ["Si", 0.3335, 0.0005, 0.549], ["Si", 0.1662, 0.1663, 0.5491], ["Si", 0.3323, 0.4994, 0.5495], ["Si", 0.4988, 0.8329, 0.5493], ["Si", 0.4999, 0.3334, 0.5489], ["Si", 0.6665, 0.6678, 0.5494], ["Si", 0.833, 0.0, 0.5489], ["Si", 0.6659, 0.1668, 0.5491], ["Si", 0.8331, 0.5, 0.5489], ["Si", 0.9991, 0.8329, 0.5487], ["Si", 0.0004, 0.333, 0.549], ["C", 0.1667, 0.5, 0.535], ["C", 0.3333, 0.8333, 0.535], ["C", 0.1667, 1.0, 0.535], ["C", 0.3333, 0.3333, 0.535], ["C", 0.5, 0.6667, 0.535], ["C", 0.5, 0.1667, 0.535], ["C", 0.6667, 0.5, 0.535], ["C", 0.8333, 0.8333, 0.535], ["C", 0.6667, 1.0, 0.535], ["C", 0.8333, 0.3333, 0.535], ["C", 0.0, 0.6667, 0.535], ["C", 0.0, 0.1667, 0.535], ["Si", 0.1667, 0.5, 0.4933], ["Si", 0.3333, 0.8333, 0.4933], ["Si", 0.1667, 1.0, 0.4933], ["Si", 0.3333, 0.3333, 0.4933], ["Si", 0.5, 0.6667, 0.4933], ["Si", 0.5, 0.1667, 0.4933], ["Si", 0.6667, 0.5, 0.4933], ["Si", 0.8333, 0.8333, 0.4933], ["Si", 0.6667, 1.0, 0.4933], ["Si", 0.8333, 0.3333, 0.4933], ["Si", 0.0, 0.6667, 0.4933], ["Si", 0.0, 0.1667, 0.4933], ["C", 0.1667, 0.6667, 0.4794], ["C", 0.3333, 0.0, 0.4794], ["C", 0.1667, 0.1667, 0.4794], ["C", 0.3333, 0.5, 0.4794], ["C", 0.5, 0.8333, 0.4794], ["C", 0.5, 0.3333, 0.4794], ["C", 0.6667, 0.6667, 0.4794], ["C", 0.8333, 0.0, 0.4794], ["C", 0.6667, 0.1667, 0.4794], ["C", 0.8333, 0.5, 0.4794], ["C", 0.0, 0.8333, 0.4794], ["C", 0.0, 0.3333, 0.4794], ["Si", 0.1667, 0.6667, 0.4377], ["Si", 0.3333, 0.0, 0.4377], ["Si", 0.1667, 0.1667, 0.4377], ["Si", 0.3333, 0.5, 0.4377], ["Si", 0.5, 0.8333, 0.4377], ["Si", 0.5, 0.3333, 0.4377], ["Si", 0.6667, 0.6667, 0.4377], ["Si", 0.8333, 0.0, 0.4377], ["Si", 0.6667, 0.1667, 0.4377], ["Si", 0.8333, 0.5, 0.4377], ["Si", 0.0, 0.8333, 0.4377], ["Si", 0.0, 0.3333, 0.4377], ["C", 1.0, 0.5, 0.424], ["C", 0.1667, 0.8333, 0.424], ["C", 0.0, 0.0, 0.424], ["C", 0.1667, 0.3333, 0.424], ["C", 0.3333, 0.6667, 0.424], ["C", 0.3333, 0.1667, 0.424], ["C", 0.5, 0.5, 0.424], ["C", 0.6667, 0.8333, 0.424], ["C", 0.5, 1.0, 0.424], ["C", 0.6667, 0.3333, 0.424], ["C", 0.8333, 0.6667, 0.424], ["C", 0.8333, 0.1667, 0.424], ["Si", 1.0, 0.5, 0.3822], ["Si", 0.1667, 0.8333, 0.3822], ["Si", 0.0, 0.0, 0.3822], ["Si", 0.1667, 0.3333, 0.3822], ["Si", 0.3333, 0.6667, 0.3822], ["Si", 0.3333, 0.1667, 0.3822], ["Si", 0.5, 0.5, 0.3822], ["Si", 0.6667, 0.8333, 0.3822], ["Si", 0.5, 1.0, 0.3822], ["Si", 0.6667, 0.3333, 0.3822], ["Si", 0.8333, 0.6667, 0.3822], ["Si", 0.8333, 0.1667, 0.3822], ["C", 0.1667, 0.6667, 0.3683], ["C", 0.3333, 0.0, 0.3683], ["C", 0.1667, 0.1667, 0.3683], ["C", 0.3333, 0.5, 0.3683], ["C", 0.5, 0.8333, 0.3683], ["C", 0.5, 0.3333, 0.3683], ["C", 0.6667, 0.6667, 0.3683], ["C", 0.8333, 0.0, 0.3683], ["C", 0.6667, 0.1667, 0.3683], ["C", 0.8333, 0.5, 0.3683], ["C", 0.0, 0.8333, 0.3683], ["C", 0.0, 0.3333, 0.3683], ["H", 0.1667, 0.6667, 0.3447], ["H", 0.3333, 0.0, 0.3447], ["H", 0.1667, 0.1667, 0.3447], ["H", 0.3333, 0.5, 0.3447], ["H", 0.5, 0.8333, 0.3447], ["H", 0.5, 0.3333, 0.3447], ["H", 0.6667, 0.6667, 0.3447], ["H", 0.8333, 0.0, 0.3447], ["H", 0.6667, 0.1667, 0.3447], ["H", 0.8333, 0.5, 0.3447], ["H", 0.0, 0.8333, 0.3447], ["H", 0.0, 0.3333, 0.3447], ["Si", 0.0003, 0.4974, 0.9999], ["Si", 0.1687, 0.8337, 0.9996], ["Si", 0.9992, 0.9925, 0.0014], ["Si", 0.1692, 0.3304, 0.9977], ["Si", 0.3406, 0.6673, 0.9988], ["Si", 0.3339, 0.1682, 0.999], ["Si", 0.5025, 0.4998, 0.0015], ["Si", 0.6695, 0.8337, 0.9995], ["Si", 0.5034, 0.0015, 0.9997], ["Si", 0.6701, 0.3362, 0.9998], ["Si", 0.8345, 0.6634, 0.0012], ["Si", 0.8342, 0.1661, 0.9994], ["C", 0.1709, 0.6662, 0.0118], ["C", 0.3343, 0.0006, 0.013], ["C", 0.1663, 0.1643, 0.0132], ["C", 0.3337, 0.4987, 0.0133], ["C", 0.5026, 0.8338, 0.0134], ["C", 0.5011, 0.3325, 0.0136], ["C", 0.6696, 0.667, 0.0141], ["C", 0.8347, 0.9996, 0.0134], ["C", 0.6691, 0.1682, 0.0135], ["C", 0.8363, 0.4993, 0.0147], ["C", 0.0018, 0.8289, 0.0148], ["C", 0.003, 0.3324, 0.0126], ["Si", 0.1677, 0.6667, 0.0549], ["Si", 0.3332, 0.0002, 0.0551], ["Si", 0.1667, 0.1665, 0.0551], ["Si", 0.3326, 0.4996, 0.0552], ["Si", 0.5003, 0.8332, 0.0552], ["Si", 0.5, 0.3327, 0.0554], ["Si", 0.6673, 0.6669, 0.0557], ["Si", 0.833, 0.9999, 0.0553], ["Si", 0.6672, 0.1671, 0.0552], ["Si", 0.8338, 0.4996, 0.0558], ["Si", 0.0005, 0.8323, 0.056], ["Si", 0.0006, 0.333, 0.0549], ["C", 0.1667, 0.5, 0.0693], ["C", 0.3333, 0.8333, 0.0693], ["C", 0.1667, 1.0, 0.0693], ["C", 0.3333, 0.3333, 0.0693], ["C", 0.5, 0.6667, 0.0693], ["C", 0.5, 0.1667, 0.0693], ["C", 0.6667, 0.5, 0.0693], ["C", 0.8333, 0.8333, 0.0693], ["C", 0.6667, 1.0, 0.0693], ["C", 0.8333, 0.3333, 0.0693], ["C", 0.0, 0.6667, 0.0693], ["C", 0.0, 0.1667, 0.0693], ["Si", 0.1667, 0.5, 0.1111], ["Si", 0.3333, 0.8333, 0.1111], ["Si", 0.1667, 1.0, 0.1111], ["Si", 0.3333, 0.3333, 0.1111], ["Si", 0.5, 0.6667, 0.1111], ["Si", 0.5, 0.1667, 0.1111], ["Si", 0.6667, 0.5, 0.1111], ["Si", 0.8333, 0.8333, 0.1111], ["Si", 0.6667, 1.0, 0.1111], ["Si", 0.8333, 0.3333, 0.1111], ["Si", 0.0, 0.6667, 0.1111], ["Si", 0.0, 0.1667, 0.1111], ["C", 0.1667, 0.6667, 0.125], ["C", 0.3333, 0.0, 0.125], ["C", 0.1667, 0.1667, 0.125], ["C", 0.3333, 0.5, 0.125], ["C", 0.5, 0.8333, 0.125], ["C", 0.5, 0.3333, 0.125], ["C", 0.6667, 0.6667, 0.125], ["C", 0.8333, 0.0, 0.125], ["C", 0.6667, 0.1667, 0.125], ["C", 0.8333, 0.5, 0.125], ["C", 0.0, 0.8333, 0.125], ["C", 0.0, 0.3333, 0.125], ["Si", 0.1667, 0.6667, 0.1666], ["Si", 0.3333, 0.0, 0.1666], ["Si", 0.1667, 0.1667, 0.1666], ["Si", 0.3333, 0.5, 0.1666], ["Si", 0.5, 0.8333, 0.1666], ["Si", 0.5, 0.3333, 0.1666], ["Si", 0.6667, 0.6667, 0.1666], ["Si", 0.8333, 0.0, 0.1666], ["Si", 0.6667, 0.1667, 0.1666], ["Si", 0.8333, 0.5, 0.1666], ["Si", 0.0, 0.8333, 0.1666], ["Si", 0.0, 0.3333, 0.1666], ["C", 1.0, 0.5, 0.1803], ["C", 0.1667, 0.8333, 0.1803], ["C", 0.0, 0.0, 0.1803], ["C", 0.1667, 0.3333, 0.1803], ["C", 0.3333, 0.6667, 0.1803], ["C", 0.3333, 0.1667, 0.1803], ["C", 0.5, 0.5, 0.1803], ["C", 0.6667, 0.8333, 0.1803], ["C", 0.5, 1.0, 0.1803], ["C", 0.6667, 0.3333, 0.1803], ["C", 0.8333, 0.6667, 0.1803], ["C", 0.8333, 0.1667, 0.1803], ["Si", 1.0, 0.5, 0.2221], ["Si", 0.1667, 0.8333, 0.2221], ["Si", 0.0, 0.0, 0.2221], ["Si", 0.1667, 0.3333, 0.2221], ["Si", 0.3333, 0.6667, 0.2221], ["Si", 0.3333, 0.1667, 0.2221], ["Si", 0.5, 0.5, 0.2221], ["Si", 0.6667, 0.8333, 0.2221], ["Si", 0.5, 1.0, 0.2221], ["Si", 0.6667, 0.3333, 0.2221], ["Si", 0.8333, 0.6667, 0.2221], ["Si", 0.8333, 0.1667, 0.2221], ["C", 0.1667, 0.6667, 0.236], ["C", 0.3333, 0.0, 0.236], ["C", 0.1667, 0.1667, 0.236], ["C", 0.3333, 0.5, 0.236], ["C", 0.5, 0.8333, 0.236], ["C", 0.5, 0.3333, 0.236], ["C", 0.6667, 0.6667, 0.236], ["C", 0.8333, 0.0, 0.236], ["C", 0.6667, 0.1667, 0.236], ["C", 0.8333, 0.5, 0.236], ["C", 0.0, 0.8333, 0.236], ["C", 0.0, 0.3333, 0.236], ["H", 0.1667, 0.6667, 0.2596], ["H", 0.3333, 0.0, 0.2596], ["H", 0.1667, 0.1667, 0.2596], ["H", 0.3333, 0.5, 0.2596], ["H", 0.5, 0.8333, 0.2596], ["H", 0.5, 0.3333, 0.2596], ["H", 0.6667, 0.6667, 0.2596], ["H", 0.8333, 0.0, 0.2596], ["H", 0.6667, 0.1667, 0.2596], ["H", 0.8333, 0.5, 0.2596], ["H", 0.0, 0.8333, 0.2596], ["H", 0.0, 0.3333, 0.2596], ["Al", 0.271, 0.1906, 0.7834], ["O", 0.8349, 0.6656, 0.6407], ["O", 0.8726, 0.5795, 0.7297], ["O", 0.1619, 0.8433, 0.6388], ["O", 0.5572, 0.084, 0.7464], ["Al", 0.8152, 0.6029, 0.7648], ["Er", 0.0692, 0.8041, 0.8783], ["O", 0.1617, 0.8334, 0.9622], ["O", 0.7877, 0.3476, 0.9151], ["O", 0.1749, 0.3875, 0.8455], ["O", 0.8763, 0.1434, 0.908], ["O", 0.5979, 0.059, 0.9089], ["Er", 0.1971, 0.2027, 0.855], ["O", 0.5451, 0.9516, 0.7966], ["O", 0.0966, 0.1465, 0.7932], ["Er", 0.1715, 0.6457, 0.9318], ["Er", 0.3739, 0.0168, 0.8191], ["O", 0.3677, 0.6944, 0.8349], ["O", 0.1574, 0.9738, 0.8426], ["O", 0.7292, 0.9238, 0.7443], ["O", 0.2017, 0.2432, 0.9009], ["O", 0.003, 0.3993, 0.714], ["Er", 0.4583, 0.8331, 0.8894], ["Er", 0.9995, 0.2753, 0.8092], ["O", 0.5748, 0.2126, 0.8027], ["Er", 0.1368, 0.1062, 0.671], ["O", 0.6966, 0.0714, 0.6946], ["O", 0.6619, 0.3497, 0.6419], ["O", 0.0842, 0.6186, 0.8595], ["O", 0.3153, 0.657, 0.6422], ["O", 0.534, 0.5195, 0.8151], ["Al", 0.2656, 0.654, 0.7983], ["Er", 0.5098, 0.8614, 0.7413], ["Er", 0.5064, 0.68, 0.6692], ["O", 0.98, 0.0525, 0.7077], ["Al", 0.6484, 0.1296, 0.7812], ["O", 0.5001, 0.4917, 0.6415], ["Er", 0.6497, 0.6406, 0.8551], ["O", 0.278, 0.6068, 0.8953], ["O", 0.8227, 0.1667, 0.6397], ["Al", 0.8395, 0.4919, 0.9432], ["O", 0.9595, 0.0832, 0.843], ["Al", 0.1524, 0.8308, 0.7698], ["O", 0.3668, 0.2349, 0.8186], ["O", 0.457, 0.2337, 0.904], ["Al", 0.9926, 0.8126, 0.9441], ["O", 0.8457, 0.6592, 0.9644], ["O", 0.7604, 0.4874, 0.7944], ["Al", 0.6739, 0.0311, 0.6578], ["Al", 0.0404, 0.5784, 0.7239], ["Al", 0.5521, 0.8562, 0.828], ["O", 0.5055, 0.0073, 0.9642], ["Al", 0.2123, 0.557, 0.859], ["O", 0.0894, 0.6474, 0.6876], ["Er", 0.4116, 0.1454, 0.7281], ["O", 0.0872, 0.5055, 0.8022], ["O", 0.4144, 0.6624, 0.7755], ["O", 0.9932, 0.4993, 0.9632], ["O", 0.3439, 0.1855, 0.6412], ["O", 0.8374, 0.1641, 0.9633], ["Al", 0.5688, 0.6525, 0.7887], ["O", 0.3573, 0.6674, 0.9611], ["Er", 0.8985, 0.5041, 0.8318], ["Er", 0.3829, 0.0438, 0.9334], ["Er", 0.8615, 0.534, 0.6685], ["O", 0.6601, 0.8634, 0.6415], ["Er", 0.1452, 0.4695, 0.6724], ["O", 0.2576, 0.013, 0.697], ["Er", 0.8599, 0.1565, 0.7256], ["O", 0.5035, 0.5108, 0.9653], ["O", 0.9685, 0.6516, 0.9197], ["O", 0.3802, 0.3026, 0.7547], ["Er", 0.2897, 0.8517, 0.6735], ["O", 0.5073, 0.3305, 0.6956], ["O", 0.6375, 0.8448, 0.8635], ["O", 0.2627, 0.0246, 0.7706], ["O", 0.1544, 0.312, 0.6428], ["O", 0.0307, 0.9264, 0.9127], ["O", 0.5296, 0.6103, 0.9106], ["O", 0.6577, 0.6747, 0.6998], ["Er", 0.7919, 0.0812, 0.8666], ["O", 0.9918, 0.99, 0.6397], ["Er", 0.6301, 0.2522, 0.8794], ["O", 0.9881, 0.4846, 0.6401], ["Al", 0.4999, 0.3357, 0.6567], ["O", 0.5019, 0.9987, 0.6421], ["O", 0.6812, 0.7994, 0.8125], ["Er", 0.3845, 0.361, 0.9284], ["O", 0.4351, 0.7976, 0.6979], ["O", 0.274, 0.8541, 0.9052], ["O", 0.6599, 0.4258, 0.8507], ["O", 0.3354, 0.1776, 0.9625], ["O", 0.2338, 0.8021, 0.8008], ["Al", 0.7579, 0.176, 0.9304], ["Er", 0.4871, 0.4858, 0.7235], ["O", 0.9647, 0.7864, 0.7739], ["Er", 0.9537, 0.9127, 0.8159], ["O", 0.876, 0.7246, 0.8473], ["Al", 0.5267, 0.6672, 0.9467], ["O", 0.6646, 0.631, 0.7588], ["O", 0.8341, 0.2789, 0.844], ["O", 0.833, 0.2026, 0.775], ["O", 0.1762, 0.3213, 0.9614], ["O", 0.174, 0.7155, 0.746], ["O", 0.6855, 0.3584, 0.9642], ["Al", 0.5747, 0.374, 0.8136], ["O", 0.991, 0.9622, 0.9659], ["Er", 0.0342, 0.1279, 0.9326], ["Er", 0.8351, 0.8328, 0.724], ["O", 0.662, 0.821, 0.9634], ["O", 0.5148, 0.9937, 0.8525], ["O", 0.3366, 0.4909, 0.6949]]}, "definitions": "The barrier for holes is the channel's valence edge less the insulator's, and that for electrons is the insulator's conduction edge less the channel's. By our own rule, the glass's valence edge passes over one filled level for every 20 anions, which in oxides usually puts it 0.2 to 0.7 eV under the highest, and with nitrogen can put it further. Its conduction edge passes over up to as many empty levels that are spread over fewer than ten atoms.", "run_times": ["r²SCAN and HSE06 on the channel's crystal in our DFT code (8 atoms): 8 s on 16 vCPUs (Intel Xeon).", "melt, quench and vibrations of the glass with PET-MAD, 6 runs (105 atoms): 2,084 to 3,190 s each on 4 vCPUs (AMD EPYC).", "r²SCAN relaxation of the glass in our DFT code, 6 runs (105 atoms): 154 to 418 s each on 16 vCPUs (Intel Xeon).", "levels of the glass in our DFT code, once with HSE06 and twice with dielectric-dependent PBE0, 6 runs (105 atoms): 184 to 761 s each on 16 vCPUs (AMD EPYC, Intel Xeon).", "melt and quench of the insulator on the channel with PET-MAD, 10 runs (280 atoms): 566 to 3,637 s each on 16 vCPUs (AMD EPYC, Intel Xeon).", "r²SCAN relaxation of the stack in our DFT code, 10 runs (376 atoms): 188 to 374 s each on 16 vCPUs (AMD EPYC, Intel Xeon)."]}